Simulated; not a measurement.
{"formula": "Mn2(PO4)Cl", "space_group": "Pna2_1", "property": "pair of antisites", "of": {"defect": "Cl and O on each other's sites", "charge": 0}, "method": {"name": "r²SCAN+U (U = 1.7 eV on Mn) supercell, relaxed in a fixed cell", "program": "dft", "known_error": "It wasn't checked against measurement; in our tests larger cells changed it by up to 0.52 eV, and may change it by more where the two atoms aren't neighbours or leave their sites."}, "notes": ["Two nearby atoms of unlike elements, from among Cl and O, were exchanged in an antiferromagnetic supercell of 128 atoms that repeats every 12.7 Å, and all atoms were relaxed in the fixed cell.", "Only the neutral defect was calculated, though in a crystal with a gap a charged one may cost less.", "An element's sites are numbered in the order in which the structure lists them.", "The remaining notes are on the crystal's structure and ground state.", "In our tests on oxides of divalent Mn or Ni, the gap in r²SCAN with a U was mostly too narrow, by up to 1.8 eV.", "r²SCAN+U can choose the wrong magnetic order, or give one to a crystal that really has none."], "caution": "Some of these results are doubtful; see the notes after them.", "structure": {"cell": {"a": 11.416, "b": 8.097, "c": 4.916}, "sites": [["Mn", "4a", 0.1201, 0.1043, 0], ["Mn", "4a", 0.1241, 0.6539, 0.0039], ["P", "4a", 0.1637, 0.878, 0.4544], ["O", "4a", 0.0444, 0.8756, 0.3015], ["O", "4a", 0.1494, 0.8782, 0.7645], ["O", "4a", 0.2258, 0.0358, 0.355], ["O", "4a", 0.2287, 0.7227, 0.3544], ["Cl", "4a", 0.066, 0.3788, 0.2637]], "relaxed_in": "r²SCAN+U (U = 1.7 eV on Mn)", "starting_structure": "a measured one from the Crystallography Open Database"}, "values": {"energy_to_exchange_two_nearby_atoms_eV": 3.5}, "ground_state": {"method": "r²SCAN+U", "program": "dft", "energy_above_hull_meV_per_atom": 0, "magnetic_order": "antiferromagnetic"}, "notes_on_the_results": {"notes": ["The cheapest pair is Cl–O3 (3.36 Å), whose exchange takes 3.50 eV.", "The mean distance to the atoms that were nearest to each site goes from 2.59 to 2.00 Å with O on Cl's site (3 Mn) and from 1.54 to 2.06 Å with Cl on O3's site (1 P). The distances that shorten by 0.4 Å or more, to under 3.6 Å, are 1 Mn–O from 2.65 to 1.93 Å, 1 Mn–O from 2.48 to 2.02 Å, 1 Mn–O from 2.65 to 2.04 Å, 1 Mn–Mn from 4.50 to 3.10 Å, 1 Cl–Mn from 4.33 to 2.82 Å, 1 Mn–Mn from 4.21 to 3.52 Å and 2 more, which may include new bonds. One Mn atom moves by 1.4 Å.", "The crystal's gap in r²SCAN+U is 4.19 eV, and the swap leaves 2.0 electrons in it, about 0.3 eV above the valence band, and 1.0 electrons in it, about 0.7 eV above the valence band. Further filled levels lie up to about 0.2 eV above the valence band.", "With a U, electrons can settle in several states. Those beside the swap weren't fully searched, and no start moved an electron between atoms, so a lower state may have been missed.", "A learned potential (PET-OMat) gave DFT its first guesses, and found no other low minimum by pushing the atoms around this pair, leaving aside any in which it goes back. Also relaxed: Cl–O1 (3.58 Å), 0.02 eV higher; Cl–O1 (3.32 Å), 0.10 eV higher; Cl–O3 (3.35 Å), 0.20 eV higher; Cl–O4 (3.38 Å), 0.22 eV higher; Cl–O4 (3.34 Å), 0.33 eV higher; Cl–O2 (3.22 Å), 0.43 eV higher; Cl–O2 (3.25 Å), 0.54 eV higher. The relaxation kept any symmetry that the pair has, which may be all that stops its atoms from going back."]}, "run_times": {"this_property": ["The learned potential PET-OMat, relaxations of a supercell with an antisite pair (128 atoms, 8 defect positions): 5.2 min on 16 vCPUs (AMD EPYC).", "r²SCAN+U relaxation in a fixed cell, 9 runs (128 atoms, 4 k-points, spin-polarised): from 2.6 min to 5.5 min (both of those: 6 steps) on 16 vCPUs, summing to 36 min.", "r²SCAN+U single point, 4 runs (spin-polarised): from 63 s (32 atoms, 64 k-points) to 8.5 min (128 atoms, 16 k-points) on 16 vCPUs (Intel Xeon), summing to 21 min.", "r²SCAN+U single point (32 atoms, 16 k-points, spin-polarised): 52 s on 4 vCPUs (Intel Xeon).", "Together these used 17 vCPU-hours.", "Its runs, timed or not, include those on the perfect crystal."]}}